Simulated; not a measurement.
{"formula": "KMgH3", "space_group": "Pm-3m", "property": "refractive index and optical absorption", "method": {"name": "r²SCAN by independent particles, moved to HSE06's gap, without excitons, local fields, phonons or spin–orbit coupling", "program": "dft", "known_error": "In our tests on 54 crystals with direct gaps over 1.2 eV, it missed the refractive index measured below the gap by 3% on average, while Abbe numbers were about a quarter too high, and absorption near the edge was often only half the measured."}, "notes": ["The onsets share the error of HSE06's gap. In our tests on 150 semiconductors to which it gave 1 to 4 eV, HSE06 missed the measured gap by 0.3 eV on average, and was up to about 1 eV too narrow in ionic ones.", "The remaining notes are on the crystal's structure and ground state.", "The gap in r²SCAN is typically 20 to 30% too narrow, by our tests."], "caution": "The crystal's structure or ground state is in some doubt; see the notes after the results.", "values": {"refractive_index_at_long_wavelengths": 1.77, "electronic_permittivity": 3.14, "refractive_index_at_589_nm": 1.81, "abbe_number": 26, "onset_of_direct_absorption_at_1_per_μm_eV": 5.86, "onset_above_band_gap_eV": 2.3, "onset_of_direct_absorption_at_10_per_μm_eV": 6.27, "direct_absorption_at_589_nm_per_μm": 0, "efficiency_of_an_ideal_solar_cell_0.5_μm_thick_by_direct_absorption_percent": 0.0}, "structure": {"cell": {"a": 3.992}, "sites": [["K", "1a", 0, 0, 0], ["Mg", "1b", 0.5, 0.5, 0.5], ["H", "3c", 0, 0.5, 0.5]], "relaxed_in": "r²SCAN", "starting_structure": "a measured one from the Crystallography Open Database"}, "ground_state": {"method": "r²SCAN", "program": "dft", "energy_above_hull_meV_per_atom": 0, "magnetic_order": "none"}, "notes_on_the_results": {"notes": ["Every transition is moved up by 0.56 eV, which makes the least direct gap 5.86 eV, as in HSE06. The band gap in HSE06 is 3.56 eV, and without phonons nothing is absorbed between the two.", "The transition across r²SCAN's least direct gap, at R, is allowed: its Kane energy 2|p|²/m is 9.70 eV, as a mean over polarisations. That is summed over the 3 transitions within about 0.03 eV of the lowest.", "Up to 13 eV, the mean ε₂, smoothed, has a peak of 12 at 6.8 eV.", "The remaining notes are on the crystal's structure and ground state.", "Learned potentials relaxed some other structures of this formula and put them higher, and DFT didn't calculate them, so one may still be lower."]}, "run_times": {"this_property": ["HSE06 single point with band energies (5 atoms, 5×5×5 k-mesh, bands at 2 k-points): 4 s on 16 vCPUs (AMD EPYC).", "r²SCAN single point with independent-particle optics, 2 runs (5 atoms, 256 k-points): 3 s (1 k-point for the optics, 10 empty bands) and 6 s (15 empty bands) on 4 vCPUs (AMD EPYC).", "Together these used 1.7 vCPU-minutes."]}}